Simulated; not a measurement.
{"formula": "Mg2HgZn2Se5", "space_group": "I-4m2", "property": "vacancy", "of": {"defect": "Zn vacancy", "charge": 0}, "method": {"name": "r²SCAN+rVV10 supercell, relaxed in a fixed cell", "program": "dft", "known_error": "In 25 pure metals the vacancy's energy was 0.3 eV from the measured one on average and up to 1.1 eV off, and five vacancies other than O's in compounds with a gap were 0.2 to 1.1 eV too low; no alloy or metallic compound was checked, and of magnetic compounds only two oxides, whose O vacancies were 0.3 and 0.9 eV too high."}, "notes": ["It is in a supercell of 90 atoms that repeats every 12.4 Å.", "In the compound the chemical potential of Zn is at most its element's, and wherever it is lower, the vacancy costs less by as much.", "This functional tends to spread holes that may really be localised, with a distortion and a deep level, and no starting structure was made to localise a single one.", "Only the neutral defect was calculated, though in a crystal with a gap a charged one may cost less.", "The values leave out spin–orbit coupling.", "The remaining notes are on the crystal's structure and ground state.", "The gap in r²SCAN+rVV10 is typically 20 to 30% too narrow, by our tests."], "structure": {"cell": {"a": 4.123, "c": 29.506}, "sites": [["Mg", "4e", 0, 0, 0.1987], ["Hg", "2a", 0, 0, 0], ["Zn", "4e", 0, 0, 0.3985], ["Se", "2c", 0, 0.5, 0.25], ["Se", "4f", 0, 0.5, 0.0562], ["Se", "4f", 0, 0.5, 0.6475]], "relaxed_in": "r²SCAN+rVV10", "starting_structure": "a calculated one, made by putting other elements into a structure from the Materials Project or the Crystallography Open Database and relaxing it with the learned potential PET-OMat"}, "values": {"formation_energy_with_its_atom_put_in_its_element_eV": 3.57, "the_same_with_no_atom_moved_eV": 3.89, "element_as": "hcp Zn (space group P6_3/mmc)", "change_of_net_moment_muB": 0.0}, "ground_state": {"method": "r²SCAN+rVV10", "program": "dft", "energy_above_hull_meV_per_atom": 29, "magnetic_order": "none"}, "notes_on_the_results": {"notes": ["Relaxing moves the nearest atoms: 4 Se by 0.08 to 0.20 Å inwards.", "The crystal's gap in r²SCAN+rVV10 is 1.41 eV, and the vacancy leaves 2.0 holes in the valence band or near it. Electrons or holes crowd the band of so small a cell, and an estimate of that, 0.06 eV, has been taken off the energy.", "A learned potential (PET-OMat) gave DFT its first guess, and found no other low minimum by pushing the atoms around this vacancy. Three further starting structures for DFT had a new bond between two of the vacancy's anions. Those gave no clearly lower form. Also relaxed: the same site from a starting structure with bonded anions, 0.17 eV higher (its largest move is Se's 1.06 Å and its shortest new contact is Se–Se at 2.45 Å); the same site from a starting structure with bonded anions, 0.26 eV higher (its largest move is Se's 0.86 Å and its shortest new contact is Se–Se at 2.40 Å); the same site from a starting structure with bonded anions, 0.48 eV higher (its largest move is Se's 0.86 Å and its shortest new contact is Se–Se at 2.42 Å). A hybrid might put the form with bonded anions lowest, since a functional without exact exchange favours holes that are spread out. HSE with 34.5% exact exchange and spin–orbit coupling puts the Te–Te pair of CdTe's Cd vacancy 0.52 eV under the tetrahedral form (Kavanagh et al., arXiv:2103.00984)."]}, "run_times": {"this_property": ["The learned potential PET-OMat, relaxations of a supercell with a vacancy (89 atoms, 1 defect position): 35 s on 16 vCPUs (AMD EPYC).", "r²SCAN+rVV10 relaxation in a fixed cell, 5 runs (9 k-points): from 2.2 min (89 atoms, 5 steps) to 4.5 min (89 atoms, 8 steps) on 16 vCPUs (Intel Xeon), summing to 17 min.", "r²SCAN+rVV10 single point, 11 runs (89 atoms, 9 k-points): from 70 s to 7.3 min (spin-polarised) on 16 vCPUs (Intel Xeon), summing to 42 min.", "r²SCAN+rVV10 single point (10 atoms, 81 k-points): 16 s on 4 vCPUs (Intel Xeon Platinum 8488C).", "Together these used 16 vCPU-hours.", "Its runs, timed or not, include those on the perfect crystal, but not any shared ones behind its element's energy."]}}